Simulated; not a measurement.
{"formula": "Sr2InOsO6", "space_group": "P2_1/c", "property": "surface energy and band edges", "of": {"face": "(0 1 1)", "terminations": ["2 In, with O at 0.88 Å beneath it as cut", "O, with Sr at 0.14 Å beneath it as cut"]}, "method": {"name": "r²SCAN on a slab, with HSE06 for the band edges that are marked so", "program": "dft"}, "notes": ["The cut breaks 17.8 Sr–O (2.52 to 3.15 Å) and 10.7 In–O (2.14 to 2.15 Å) bonds per nm², for the two new faces together.", "The slab's two sides differ, so its energy and stress are their means, and any pair of numbers is in the order of the terminations.", "The slab is bare and stoichiometric. A learned potential (PET-OMat) chose its cut and starting positions, from which r²SCAN relaxed it, with its middle held.", "The values leave out spin–orbit coupling.", "The remaining notes are on the crystal's structure and ground state.", "With spin–orbit coupling a gap in r²SCAN is usually too narrow, so it needn't be nearer the real one than the gap without.", "The magnetic orders were compared without spin–orbit coupling, which is strong on Os, and can change which is lowest.", "r²SCAN can choose the wrong magnetic order, or give one to a crystal that really has none."], "caution": "Some of these results are doubtful; see the notes after them.", "structure": {"cell": {"a": 5.701, "b": 5.718, "c": 9.858, "beta": 125.16}, "sites": [["Sr", "4e", 0.2566, 0.0318, 0.7502], ["In", "2a", 0, 0, 0], ["Os", "2d", 0.5, 0, 0.5], ["O", "4e", 0.1914, 0.0145, 0.2614], ["O", "4e", 0.263, 0.7049, 0.0361], ["O", "4e", 0.3348, 0.226, 0.0376]], "relaxed_in": "r²SCAN", "starting_structure": "a calculated one from the Materials Project", "slab": {"atoms": 200, "thickness_A": 23.3, "surface_cell": {"a": 11.4, "b": 11.4, "gamma": 119.9}}}, "values": {"mean_surface_energy_J_per_m2": null, "ionisation_energy_eV": null, "electron_affinity_eV": null}, "ground_state": {"method": "r²SCAN", "program": "dft", "energy_above_hull_meV_per_atom": 0, "magnetic_order": "antiferromagnetic"}, "notes_on_the_results": {"notes": ["The slab, or the cell that it's set against, may not have kept the crystal's state of spins and orbitals, since the slab has under a quarter of that cell's gap. So its figures are unreliable, and none is given as a value.", "The remaining notes are on the crystal's structure and ground state.", "Learned potentials relaxed some other structures of this formula and put them higher, and DFT didn't calculate them, so one may still be lower.", "The ground state's band edges weren't searched for again with spin–orbit coupling, so its gap with that may be too wide.", "Without a U, the gap in r²SCAN of a compound with moments on an open d shell can be several times too narrow."], "on_the_method": {"known_error": "None applies, since it gives no value."}}, "run_times": {"this_property": ["The learned potential PET-OMat, first guess at the structure, which DFT may not use (40 atoms): 9 s on 4 vCPUs (AMD EPYC).", "The learned potential PET-OMat, screening and relaxations of candidate slabs, 4 runs: from 2.1 min (at most 96 atoms, 1 face) to 12 min (at most 200 atoms, 8 faces) on 16 vCPUs (AMD EPYC), summing to 24 min.", "r²SCAN single point, 18 runs (spin-polarised): from 19 s (40 atoms, 3×3×3 k-mesh) to 15 min (200 atoms, 9 k-points, cell with vacuum) on 16 vCPUs (AMD EPYC), summing to 92 min.", "r²SCAN single point (200 atoms, 25 k-points, spin-polarised, cell with vacuum): 36 min on 32 vCPUs (Intel Xeon).", "r²SCAN relaxation in a fixed cell, 8 runs (spin-polarised, cell with vacuum): from 84 s (80 atoms, 4 k-points, 7 steps) to 13 min (200 atoms, 4 k-points, 7 steps) on 16 vCPUs (AMD EPYC), summing to 49 min.", "r²SCAN single point, 2 runs (40 atoms, 72 k-points, spin-polarised): 1.9 to 4.8 min each on 4 vCPUs (Intel Xeon).", "r²SCAN single point with band energies, 5 runs (spin-polarised): from 18 s (40 atoms, 16 k-points, bands at 1 k-point) to 27 min (200 atoms, 9 k-points, bands at 14 k-points, cell with vacuum) on 16 vCPUs (AMD EPYC), summing to 71 min.", "HSE06 single point with band energies (40 atoms, 16 k-points, bands at 1 k-point, spin-polarised): 80 s on 32 vCPUs (AMD EPYC).", "HSE06 single point, 4 runs (4 k-points, spin-polarised, cell with vacuum): from 4.2 min (80 atoms) to 19 min (120 atoms) on 16 vCPUs (AMD EPYC), summing to 50 min.", "Together these used 96 vCPU-hours.", "These runs were for 4 cuts of its faces together."]}}